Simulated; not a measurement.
{"material": "Pnma NiGe(001) on P-6m2 TaN(10-10)", "family": "joints between two conductors", "design": {"substrate": "TaN P-6m2", "film": "NiGe", "fit": 1}, "method": "One abrupt interface between two stoichiometric slabs in vacuum, at 0 K, with the film strained to the substrate. Indices are on the axes of each space group's standard setting. Each crystal was relaxed beforehand in r²SCAN+rVV10 in VASP. The learned potential PET-MAD ranked its faces and endings, and with D3 chose the arrangement, and but for magnetic metals and some other magnets set the film's thinning and inner displacements and each slab's far face, which DFT holds as they are. r²SCAN+rVV10 in our DFT code (PAW, 480 eV, dipole correction) relaxed up to 6 Å on each side of the interface, and the same atoms of each slab alone, for up to three pairs of endings. The values are those of the pair with the highest work of separation less the cost of its two cuts, which is the potential's less what the bare slabs gain in DFT.", "check_against_measurements": {"summary": "The works were compared with published values for 30 pairs. The 6 pairs of solid elements, whose values rest on estimated surface energies, were 0.27 J/m² off (root mean square), but the 24 of a metal on a carbide, nitride or boride, mostly measured as liquid drops and then raised by 28% (the median by which the solid metals' calculated surface energies exceed their liquids' measured surface tensions), were 1.3 J/m² too high on average, and their differences hardly beat predicting none (1.15 against 1.26 J/m²). The work functions of 41 faces, nearly all of elements, were 0.31 eV off, and 0.11 eV too low on average. Works between other compounds, and the distance, are unchecked. About a fifth of the library was added after this comparison: most of its magnets, ordered alloys and semimetals, every crystal of over 24 atoms, and those with Pr, Nd or a noble gas.", "properties": {"work of separation": {"bar": "missed, with an error in a change of 1.18 J/m², against a bar of 0.45 and 1.44 for predicting no change", "least_change_taken_as_resolved": "1.45 J/m²"}, "contact potential": {"bar": "missed, with an error in a change of 0.41 eV, against a bar of 0.30 and 0.82 for predicting no change", "least_change_taken_as_resolved": "0.45 eV"}}}, "warnings": ["Nothing tests how far the two crystals would react in time, or whether this interface could be grown. Other faces, endings or oxygen contents can give very different values."], "substrate": {"formula": "TaN", "space_group": "P-6m2", "lattice_lengths_A": [2.931, 2.931, 2.881], "face": "(10-10)", "cells_in_the_ending": 1, "outer_planes_before_relaxing": "N, Ta at 0.8 Å, N at 2.5 Å", "on_the_relaxed_bare_face": "each element's outermost atom lies at a depth of 0.0 Å for N and 0.6 Å for Ta", "bare_work_function_eV": 5.44}, "film": {"formula": "NiGe", "space_group": "Pnma", "lattice_lengths_A": [5.315, 3.426, 5.777], "face": "(001)", "cells_in_the_ending": 1, "outer_planes_before_relaxing": "Ge, Ni at 0.6 Å, Ni at 1.3 Å, Ge at 1.9 Å", "on_the_relaxed_bare_face": "each element's outermost atom lies at a depth of 0.0 Å for Ge and 0.7 Å for Ni", "note": "The lattice lengths are the unstrained crystal's, and the bare levels the strained film's.", "bare_work_function_eV": 4.56}, "fit": "5 cells of NiGe(001) on 11 of TaN(10-10), with [1-10] along [2-423], in 92.9 Å² and 190 atoms; the film is strained by +3.4% and −1.4% in the plane and −1.1% along its normal", "values": {"work_of_separation_J_per_m2": 1.87, "shortest_distance_across_A": 1.94, "contact_potential_eV": -0.88}, "standard_errors": {}, "definitions": {"work_of_separation_J_per_m2": "The energy to part the interface into two relaxed slabs, with the film still strained.", "shortest_distance_across_A": "The shortest distance between an atom of the substrate and one of the film.", "contact_potential_eV": "The film's work function less the substrate's, on the bare faces that join."}, "search": ["the learned potential PET-MAD, with D3's dispersion, relaxed 32 placings, and has a work of separation of 1.67 J/m² for this one", "TaN ends, before relaxing and in one cell of its face, in N, Ta at 0.8 Å, N at 2.5 Å", "NiGe ends, before relaxing and in one cell of its face, in Ge, Ni at 0.6 Å, Ni at 1.3 Å, Ge at 1.9 Å"], "other_endings": [], "bonding": "shortest distance across 1.94 Å (Ge–N, the film's atom first); contacts within 1.17 times their covalent radii and 0.7 Å of both atoms' shortest: Ge–N 5.4 per nm² at 1.94–2.03 Å, Ni–N 5.4 per nm² at 1.94–2.04 Å", "structure": {"cell_A": [[2.881, 5.861, 0.0], [-11.523, 8.792, 0.0], [0.0, 0.0, 35.84]], "symbols": "Ta N Ta N Ta N Ta N Ta N Ta N Ta N Ta N Ta N Ta N Ta N Ta N Ta N Ta N Ta N Ta N Ta N Ta N Ta N Ta N Ta N Ta N Ta N Ta N Ta N Ta N Ta N Ta N Ta N Ta N Ta N Ta N Ta N Ta N Ta N Ta N Ta N Ta N Ta N Ta N Ta N Ta N Ta N Ta N Ta N Ta N Ta N Ta N Ta N Ta N Ta N Ta N Ta N Ta N Ta N Ge Ni Ni Ge Ge Ni Ni Ge Ge Ni Ni Ge Ge Ni Ni Ge Ge Ni Ni Ge Ge Ni Ni Ge Ge Ni Ni Ge Ge Ni Ni Ge Ge Ni Ni Ge Ge Ni Ni Ge Ge Ni Ni Ge Ge Ni Ni Ge Ge Ni Ni Ge Ge Ni Ni Ge Ge Ni Ni Ge Ge Ni Ni Ge Ge Ni Ni Ge Ge Ni Ni Ge Ge Ni Ni Ge Ge Ni Ni Ge", "substrate_atoms": 110, "positions_from_the_learned_potential_A": [[-8.64, 11.72, 6.59], [-7.2, 10.26, 7.42], [-8.64, 10.26, 9.11], [-7.2, 8.79, 9.96], [-8.64, 11.72, 11.64], [-7.2, 10.26, 12.49], [-8.64, 10.26, 14.19], [-7.19, 8.79, 15.01], [-8.62, 8.8, 16.73], [-7.22, 10.27, 17.43], [0.0, 0.0, 6.59], [-7.2, 13.19, 7.42], [-8.64, 13.19, 9.11], [-7.2, 11.72, 9.96], [-8.64, 14.65, 11.64], [-7.2, 13.19, 12.49], [-8.64, 13.19, 14.19], [-7.2, 11.73, 15.02], [-8.65, 11.73, 16.76], [-7.2, 13.21, 17.44], [-5.76, 8.79, 6.59], [-4.32, 7.33, 7.42], [-5.76, 7.33, 9.11], [-4.32, 5.86, 9.96], [-5.76, 8.79, 11.64], [-4.32, 7.33, 12.49], [-5.76, 7.33, 14.19], [-4.32, 5.86, 15.03], [-5.74, 5.87, 16.76], [-4.26, 7.34, 17.47], [-5.76, 11.72, 6.59], [-4.32, 10.26, 7.42], [-5.76, 10.26, 9.11], [-4.32, 8.79, 9.96], [-5.76, 11.72, 11.64], [-4.32, 10.26, 12.49], [-5.76, 10.26, 14.19], [-4.32, 8.79, 15.02], [-5.77, 8.78, 16.76], [-4.36, 10.28, 17.4], [-8.64, 8.79, 6.59], [-7.2, 7.33, 7.42], [-8.64, 7.33, 9.11], [-7.2, 5.86, 9.96], [-8.64, 8.79, 11.64], [-7.2, 7.33, 12.49], [-8.64, 7.33, 14.18], [-7.2, 5.87, 15.02], [-5.77, 11.74, 16.73], [-7.17, 7.31, 17.45], [-2.88, 5.86, 6.59], [-1.44, 4.4, 7.42], [-2.88, 4.4, 9.11], [-1.44, 2.93, 9.96], [-2.88, 5.86, 11.64], [-1.44, 4.4, 12.49], [-2.88, 4.4, 14.19], [-1.45, 2.93, 15.0], [-2.89, 2.9, 16.75], [-1.47, 4.39, 17.39], [-2.88, 8.79, 6.59], [-1.44, 7.33, 7.42], [-2.88, 7.33, 9.11], [-1.44, 5.86, 9.96], [-2.88, 8.79, 11.64], [-1.44, 7.33, 12.49], [-2.88, 7.32, 14.19], [-1.44, 5.86, 15.02], [-2.88, 5.85, 16.74], [-1.4, 7.29, 17.43], [-5.76, 5.86, 6.59], [-4.32, 4.4, 7.42], [-5.76, 4.4, 9.11], [-1.44, 8.79, 9.96], [-5.76, 5.86, 11.64], [-4.32, 4.4, 12.49], [-5.76, 4.4, 14.19], [-1.43, 8.79, 15.01], [-2.86, 8.82, 16.73], [-4.35, 4.38, 17.5], [0.0, 2.93, 6.59], [-10.08, 10.26, 7.42], [0.0, 1.47, 9.11], [-10.09, 8.79, 9.96], [0.0, 2.93, 11.64], [-10.08, 10.26, 12.49], [0.0, 1.46, 14.18], [-10.09, 8.79, 15.02], [2.84, 5.87, 16.75], [-10.14, 10.25, 17.41], [0.0, 5.86, 6.59], [1.44, 4.4, 7.42], [0.0, 4.4, 9.11], [1.44, 2.93, 9.96], [0.0, 5.86, 11.64], [1.44, 4.4, 12.49], [0.0, 4.39, 14.18], [1.44, 2.93, 15.01], [-0.02, 2.93, 16.73], [1.43, 4.38, 17.49], [-2.88, 2.93, 6.59], [-1.44, 1.47, 7.42], [0.0, 7.33, 9.11], [1.44, 5.86, 9.96], [-2.88, 2.93, 11.64], [-1.44, 1.47, 12.49], [0.0, 7.32, 14.18], [1.44, 5.85, 15.02], [0.02, 5.87, 16.76], [-1.43, 1.48, 17.4], [-2.1, 2.12, 29.25], [-1.37, 8.63, 28.72], [-2.03, 4.18, 28.11], [0.21, 3.6, 27.63], [-3.47, 3.28, 26.52], [-1.21, 2.7, 25.98], [1.07, 4.15, 25.31], [-1.19, 4.72, 24.69], [-2.1, 2.13, 23.76], [-1.44, 8.52, 23.08], [-2.03, 4.1, 22.43], [0.26, 3.6, 21.81], [-3.31, 3.13, 20.74], [-0.97, 2.44, 20.2], [1.07, 4.12, 19.49], [-1.24, 4.6, 19.3], [-3.83, 5.05, 29.25], [-5.98, 5.7, 28.72], [-3.76, 7.11, 28.11], [-1.52, 6.53, 27.63], [-5.2, 6.21, 26.52], [-2.94, 5.63, 25.98], [-0.66, 7.08, 25.31], [-2.92, 7.65, 24.69], [-3.8, 5.04, 23.7], [-6.05, 5.63, 23.08], [-3.83, 7.08, 22.45], [-1.57, 6.51, 21.82], [-5.29, 6.21, 20.74], [-3.06, 5.54, 20.35], [-0.99, 7.03, 19.41], [-3.35, 7.59, 19.26], [-5.56, 7.98, 29.25], [-7.71, 8.63, 28.72], [-5.49, 10.05, 28.11], [-3.25, 9.46, 27.63], [-6.93, 9.14, 26.52], [-4.67, 8.56, 25.98], [-5.27, 4.15, 25.31], [-4.65, 10.58, 24.69], [-5.55, 7.99, 23.73], [-7.83, 8.59, 23.14], [-5.49, 10.05, 22.51], [-3.17, 9.46, 21.84], [-7.07, 9.15, 20.98], [-4.88, 8.66, 20.52], [-5.05, 3.97, 19.41], [-4.4, 10.6, 19.32], [-7.28, 10.91, 29.25], [-9.44, 11.56, 28.72], [-7.21, 12.98, 28.11], [-7.85, 6.53, 27.63], [-8.65, 12.07, 26.52], [-6.4, 11.49, 25.98], [-7.0, 7.08, 25.31], [-9.26, 7.65, 24.69], [-7.27, 10.93, 23.76], [-9.51, 11.48, 23.06], [-7.27, 12.9, 22.46], [-7.82, 6.57, 21.89], [-8.58, 11.99, 20.71], [-6.28, 11.41, 20.36], [-7.14, 7.21, 19.49], [-9.49, 7.66, 19.31], [-9.01, 13.84, 29.25], [0.36, 5.7, 28.72], [-0.3, 1.25, 28.11], [-9.58, 9.46, 27.63], [1.14, 6.21, 26.52], [-11.01, 8.56, 25.98], [-8.73, 10.01, 25.31], [0.54, 1.79, 24.69], [2.49, 5.06, 23.7], [0.22, 5.64, 23.05], [-0.43, 1.24, 22.46], [-9.72, 9.38, 22.03], [0.92, 6.21, 20.74], [-11.23, 8.59, 20.46], [-8.03, 10.06, 19.16], [-10.4, 10.45, 19.35]], "relaxed_positions_A": [[-8.64, 11.72, 6.59], [-7.2, 10.26, 7.42], [-8.64, 10.26, 9.11], [-7.2, 8.79, 9.96], [-8.64, 11.72, 11.64], [-7.2, 10.26, 12.49], [-8.64, 10.26, 14.18], [-7.19, 8.79, 15.03], [-8.63, 8.8, 16.71], [-7.23, 10.27, 17.39], [0.0, 0.0, 6.59], [-7.2, 13.19, 7.42], [-8.64, 13.19, 9.11], [-7.2, 11.72, 9.96], [-8.64, 14.65, 11.64], [-7.2, 13.19, 12.49], [-8.64, 13.19, 14.18], [-7.2, 11.73, 15.03], [-8.65, 11.73, 16.74], [-7.18, 13.2, 17.43], [-5.76, 8.79, 6.59], [-4.32, 7.33, 7.42], [-5.76, 7.33, 9.11], [-4.32, 5.86, 9.96], [-5.76, 8.79, 11.64], [-4.32, 7.33, 12.49], [-5.76, 7.33, 14.19], [-4.32, 5.86, 15.05], [-5.75, 5.87, 16.75], [-4.26, 7.34, 17.45], [-5.76, 11.72, 6.59], [-4.32, 10.26, 7.42], [-5.76, 10.26, 9.11], [-4.32, 8.79, 9.96], [-5.76, 11.72, 11.64], [-4.32, 10.26, 12.49], [-5.76, 10.26, 14.18], [-4.32, 8.79, 15.04], [-5.78, 8.79, 16.75], [-4.36, 10.27, 17.37], [-8.64, 8.79, 6.59], [-7.2, 7.33, 7.42], [-8.64, 7.33, 9.11], [-7.2, 5.86, 9.96], [-8.64, 8.79, 11.64], [-7.2, 7.33, 12.49], [-8.64, 7.33, 14.18], [-7.2, 5.86, 15.03], [-5.77, 11.74, 16.72], [-7.17, 7.31, 17.42], [-2.88, 5.86, 6.59], [-1.44, 4.4, 7.42], [-2.88, 4.4, 9.11], [-1.44, 2.93, 9.96], [-2.88, 5.86, 11.64], [-1.44, 4.4, 12.49], [-2.88, 4.4, 14.18], [-1.45, 2.93, 15.02], [-2.88, 2.9, 16.74], [-1.46, 4.39, 17.38], [-2.88, 8.79, 6.59], [-1.44, 7.33, 7.42], [-2.88, 7.33, 9.11], [-1.44, 5.86, 9.96], [-2.88, 8.79, 11.64], [-1.44, 7.33, 12.49], [-2.88, 7.32, 14.18], [-1.45, 5.86, 15.03], [-2.88, 5.85, 16.73], [-1.39, 7.3, 17.39], [-5.76, 5.86, 6.59], [-4.32, 4.4, 7.42], [-5.76, 4.4, 9.11], [-1.44, 8.79, 9.96], [-5.76, 5.86, 11.64], [-4.32, 4.4, 12.49], [-5.76, 4.4, 14.18], [-1.44, 8.79, 15.03], [-2.85, 8.81, 16.72], [-4.35, 4.39, 17.46], [0.0, 2.93, 6.59], [-10.08, 10.26, 7.42], [0.0, 1.47, 9.11], [-10.09, 8.79, 9.96], [0.0, 2.93, 11.64], [-10.08, 10.26, 12.49], [-0.0, 1.46, 14.17], [-10.08, 8.79, 15.03], [2.84, 5.87, 16.73], [-10.14, 10.25, 17.35], [0.0, 5.86, 6.59], [1.44, 4.4, 7.42], [0.0, 4.4, 9.11], [1.44, 2.93, 9.96], [0.0, 5.86, 11.64], [1.44, 4.4, 12.49], [-0.0, 4.39, 14.17], [1.44, 2.93, 15.03], [-0.02, 2.93, 16.71], [1.42, 4.38, 17.45], [-2.88, 2.93, 6.59], [-1.44, 1.47, 7.42], [0.0, 7.33, 9.11], [1.44, 5.86, 9.96], [-2.88, 2.93, 11.64], [-1.44, 1.47, 12.49], [-0.0, 7.32, 14.18], [1.44, 5.85, 15.02], [0.02, 5.87, 16.74], [-1.43, 1.46, 17.34], [-2.1, 2.12, 29.28], [-1.38, 8.64, 28.75], [-2.03, 4.19, 28.14], [0.21, 3.6, 27.66], [-3.47, 3.29, 26.55], [-1.21, 2.71, 26.01], [1.06, 4.16, 25.33], [-1.2, 4.73, 24.72], [-2.11, 2.14, 23.77], [-1.46, 8.55, 23.08], [-2.05, 4.12, 22.47], [0.25, 3.59, 21.82], [-3.31, 3.14, 20.72], [-0.94, 2.44, 20.21], [1.1, 4.1, 19.44], [-1.23, 4.6, 19.29], [-3.83, 5.05, 29.28], [-5.99, 5.71, 28.75], [-3.76, 7.12, 28.14], [-1.52, 6.53, 27.66], [-5.2, 6.22, 26.55], [-2.94, 5.64, 26.01], [-0.66, 7.09, 25.33], [-2.92, 7.66, 24.72], [-3.8, 5.06, 23.74], [-6.05, 5.64, 23.1], [-3.81, 7.1, 22.47], [-1.56, 6.54, 21.82], [-5.27, 6.23, 20.77], [-3.03, 5.54, 20.37], [-1.04, 7.05, 19.39], [-3.4, 7.58, 19.27], [-5.56, 7.98, 29.28], [-7.71, 8.64, 28.75], [-5.49, 10.05, 28.14], [-3.25, 9.46, 27.66], [-6.93, 9.15, 26.55], [-4.67, 8.57, 26.01], [-5.27, 4.16, 25.33], [-4.65, 10.59, 24.72], [-5.54, 8.01, 23.76], [-7.82, 8.6, 23.18], [-5.5, 10.07, 22.54], [-3.2, 9.48, 21.86], [-7.1, 9.16, 21.01], [-4.92, 8.68, 20.52], [-4.98, 4.13, 19.36], [-4.38, 10.59, 19.29], [-7.29, 10.92, 29.28], [-9.44, 11.57, 28.75], [-7.22, 12.98, 28.14], [-7.86, 6.53, 27.66], [-8.66, 12.08, 26.55], [-6.4, 11.5, 26.01], [-7.0, 7.09, 25.33], [-9.26, 7.66, 24.72], [-7.27, 10.96, 23.79], [-9.53, 11.49, 23.08], [-7.28, 12.92, 22.48], [-7.82, 6.58, 21.93], [-8.57, 11.99, 20.73], [-6.24, 11.42, 20.37], [-7.16, 7.21, 19.45], [-9.51, 7.64, 19.29], [-9.02, 13.85, 29.28], [0.35, 5.71, 28.75], [-0.3, 1.26, 28.14], [-9.59, 9.46, 27.66], [1.14, 6.22, 26.55], [-11.01, 8.57, 26.01], [-8.73, 10.02, 25.33], [0.53, 1.8, 24.72], [2.49, 5.07, 23.73], [0.21, 5.64, 23.05], [-0.43, 1.23, 22.48], [-9.71, 9.4, 22.05], [0.93, 6.21, 20.72], [-11.22, 8.61, 20.44], [-7.99, 10.11, 19.17], [-10.37, 10.43, 19.3]], "largest_force_eV_per_A": 0.059}, "run_times": ["structure search with the learned potential PET-MAD and D3 (190 atoms): 339 s on 16 vCPUs (AMD EPYC).", "r²SCAN+rVV10 relaxation of a slab in our DFT code, 3 runs (80 to 190 atoms): 83 to 1,455 s each on 16 vCPUs (AMD EPYC, Intel Xeon).", "r²SCAN+rVV10 single point of a slab in our DFT code, 3 runs (80 to 190 atoms): 84 to 479 s each on 16 vCPUs (AMD EPYC)."]}